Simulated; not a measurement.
{"material": "amorphous Si₄₃N₂₇H₂₁C₉ at 2.401 g/cm³", "family": "covalent amorphous films", "design": {"base": "Si", "second": "C", "second_percent": 9, "third": "H", "third_percent": 21, "fourth": "N", "fourth_percent": 27, "packing": 93}, "nominal_atomic_percent": {"C": 9.0, "H": 21.0, "N": 27.0, "Si": 43.0}, "method": "One cell of this glass, which learned potentials quenched from the melt and DFT then relaxed. One cell's values scatter about the glass's. Springs hindered gas molecules from forming while it was hot, and where there is Si they also hinder any O from bonding to C or H. The density is an input. So fast a quench leaves far more dangling bonds than a real film has, and the composition may really crystallise or unmix. VASP then calculated the cells in r²SCAN+rVV10 at one k-point, without spin. A learned potential proposes how the ions follow a strain or a field, and directions in which it slides are pinned. That can leave one cell's modulus a fifth too high. The moduli are Voigt's averages, an upper bound. Neighbours are counted within 0.4 Å of the sum of their covalent radii but not across four-membered rings, and their means are over the atoms other than hydrogen. The mean bond length averages each kind of bond's median, and leaves out bonds to hydrogen. The formation energy is from the elements' crystals and molecules, with no correction. The electrons' responses are plain r²SCAN's. The spectrum is of independent electrons on a finer mesh, with the empty bands raised by HSE06's shift. The index is at 633 nm, from ε∞ in a finite field, with that spectrum's dispersion.", "check_against_measurements": {"summary": "Against measurements on deposited films, at their measured densities, this method's mean error, and its root-mean-square error in a change, were: Young's modulus 15% high and 31% (9 cases, and 4 with no value); index 31% high and 76% (10 cases, and 7 with no value); dielectric constant κ 4% low and 23% (13 cases, and 1 with no value). Over amorphous materials of all sorts, they were 1% high and 2% for 50 bond lengths, and 1% high and 13% for 53 coordination numbers. The index did no better than predicting no change. No formation energy or thermal conductivity was compared.", "properties": {"Young's modulus": {"bar": "missed, with an error in a change of 31%, against a bar of 22% and 143% for predicting no change", "least_change_taken_as_resolved": "37%"}, "dielectric constant κ": {"bar": "missed, with an error in a change of 23%, against a bar of 15% and 40% for predicting no change", "least_change_taken_as_resolved": "27%"}, "mean bond length": {"bar": "missed, with an error in a change of 2.7% among films, against a bar of 2% and 22% for predicting no change", "least_change_taken_as_resolved": "4%"}, "mean coordination number": {"bar": "missed, with an error in a change of 13% (15% among films), against a bar of 10% and 69% for predicting no change", "least_change_taken_as_resolved": "17%"}}, "failed": {"refractive index": "an error in a change of 76%, against a bar of 3.5% and 18% for predicting no change"}}, "atoms_in_the_cell": {"C": 11, "H": 24, "N": 32, "Si": 50}, "density_g_per_cm3": 2.401, "youngs_modulus_gpa": 147.428, "mean_coordination": 3.634, "mean_bond_length_angstrom": 1.91, "formation_energy_ev_per_atom": -0.37, "pressure_gpa": -3.49, "static_dielectric_constant": 10.034, "refractive_index": 2.643, "bulk_modulus_gpa": 89.923, "shear_modulus_gpa": 60.089, "electronic_dielectric_constant": 6.317, "hse06_gap_between_levels_at_gamma_ev": 1.162, "failures": [], "structure_from_the_learned_potential": {"cubic_cell_side_angstrom": 11.158, "positions_angstrom": {"C": [[2.177, 7.625, 7.913], [7.772, 2.455, 9.932], [2.686, 10.279, 9.621], [4.86, 10.258, 1.705], [2.917, 0.694, 9.604], [9.442, 0.574, 8.228], [7.893, 8.128, 9.36], [0.546, 1.129, 5.199], [5.615, 7.561, 0.185], [9.119, 8.651, 5.897], [9.811, 0.093, 9.629]], "H": [[9.826, 9.167, 5.243], [9.682, 8.11, 6.659], [5.398, 3.635, 2.361], [7.288, 7.583, 8.626], [11.126, 0.187, 5.246], [10.329, 2.346, 10.507], [10.89, 7.332, 1.671], [9.148, 5.704, 6.894], [2.877, 2.38, 1.052], [4.45, 1.723, 2.971], [3.632, 8.668, 5.322], [4.768, 4.123, 6.761], [6.909, 9.901, 7.55], [3.669, 4.876, 0.676], [9.928, 11.105, 7.465], [3.913, 10.768, 1.915], [3.514, 9.822, 10.171], [9.385, 10.27, 9.839], [3.368, 0.942, 10.573], [8.365, 0.531, 8.068], [8.435, 8.9, 8.81], [2.186, 3.909, 9.096], [5.427, 5.713, 2.129], [8.487, 9.39, 6.384]], "N": [[2.983, 7.879, 2.033], [0.988, 0.835, 2.162], [3.514, 5.505, 11.039], [2.502, 10.587, 6.677], [5.045, 10.791, 4.811], [9.324, 2.612, 6.319], [4.876, 2.928, 9.071], [8.423, 5.374, 10.286], [7.361, 10.074, 0.61], [5.011, 5.936, 8.683], [0.117, 0.004, 9.74], [9.225, 2.257, 3.671], [7.159, 4.035, 7.747], [7.543, 10.977, 3.211], [0.078, 4.031, 4.982], [2.382, 10.343, 3.881], [9.031, 1.157, 1.213], [5.127, 0.591, 7.422], [10.001, 9.73, 1.427], [2.935, 2.181, 7.12], [0.514, 8.39, 10.501], [5.986, 4.494, 10.901], [5.811, 1.657, 0.581], [4.522, 8.89, 7.851], [5.79, 10.32, 9.906], [7.865, 3.615, 1.539], [9.894, 3.856, 8.596], [10.486, 6.646, 8.886], [1.212, 5.495, 1.132], [6.906, 1.812, 5.414], [0.664, 1.984, 8.059], [3.946, 6.532, 6.18]], "Si": [[1.091, 9.997, 10.546], [6.739, 8.943, 10.573], [0.29, 4.067, 1.798], [0.911, 7.212, 9.281], [1.392, 2.161, 1.026], [10.828, 5.197, 3.755], [9.16, 6.922, 10.048], [4.042, 1.594, 8.329], [5.904, 11.09, 0.357], [5.341, 1.106, 5.704], [7.682, 3.265, 6.208], [1.128, 1.404, 9.805], [2.183, 6.697, 6.176], [0.866, 4.81, 6.34], [5.923, 10.207, 3.371], [7.596, 1.513, 3.794], [10.37, 2.512, 4.967], [3.769, 4.636, 3.376], [8.549, 10.7, 1.674], [2.833, 9.422, 7.966], [9.077, 1.5, 10.664], [4.499, 8.422, 1.436], [9.312, 2.742, 1.962], [0.539, 10.388, 1.572], [1.822, 3.344, 7.745], [7.218, 5.237, 4.965], [8.684, 5.993, 3.238], [10.336, 8.155, 0.582], [1.856, 5.571, 10.719], [4.959, 6.064, 4.809], [7.495, 4.936, 0.52], [6.52, 6.71, 1.73], [6.105, 7.913, 3.736], [1.784, 8.989, 2.925], [1.756, 0.838, 3.735], [6.473, 2.614, 2.01], [6.075, 2.773, 10.375], [5.067, 5.9, 10.43], [3.438, 10.103, 5.201], [5.457, 4.28, 8.046], [3.706, 2.284, 4.155], [2.266, 6.227, 2.427], [4.15, 7.174, 7.767], [8.109, 7.464, 4.852], [0.996, 7.158, 4.186], [10.044, 2.304, 7.841], [1.681, 1.004, 6.723], [5.625, 10.234, 8.168], [8.283, 3.962, 9.175], [10.297, 5.336, 7.761]]}}, "structure_relaxed_by_dft": {"cubic_cell_side_angstrom": 11.158, "positions_angstrom": {"C": [[2.257, 7.626, 7.951], [7.838, 2.413, 9.891], [2.758, 10.286, 9.667], [4.904, 10.244, 1.712], [2.981, 0.696, 9.629], [9.517, 0.494, 8.24], [7.937, 8.082, 9.359], [0.605, 1.116, 5.204], [5.578, 7.574, 0.129], [9.137, 8.713, 5.818], [9.862, 0.003, 9.636]], "H": [[9.843, 9.193, 5.13], [9.705, 8.257, 6.636], [5.454, 3.594, 2.328], [7.318, 7.516, 8.643], [0.048, 0.158, 5.258], [10.386, 2.266, 10.415], [11.024, 7.379, 1.698], [9.202, 5.756, 6.897], [2.976, 2.33, 1.082], [4.57, 1.648, 2.973], [3.674, 8.615, 5.344], [4.796, 4.11, 6.767], [6.984, 9.903, 7.54], [3.698, 4.822, 0.708], [10.05, 11.06, 7.473], [3.978, 10.788, 1.941], [3.601, 9.827, 10.203], [9.471, 10.163, 9.839], [3.423, 0.973, 10.599], [8.445, 0.433, 8.037], [8.458, 8.852, 8.779], [2.239, 3.922, 9.097], [5.165, 5.757, 2.008], [8.466, 9.474, 6.225]], "N": [[2.963, 7.888, 2.009], [1.06, 0.829, 2.155], [3.557, 5.442, 11.063], [2.551, 10.573, 6.692], [5.121, 10.718, 4.828], [9.34, 2.536, 6.357], [4.942, 2.918, 9.069], [8.501, 5.354, 10.357], [7.414, 10.046, 0.616], [5.05, 5.925, 8.707], [0.178, 11.121, 9.756], [9.26, 2.236, 3.692], [7.211, 4.061, 7.758], [7.592, 10.961, 3.203], [0.066, 4.011, 5.044], [2.448, 10.315, 3.887], [9.103, 1.151, 1.21], [5.169, 0.583, 7.415], [10.064, 9.733, 1.409], [2.98, 2.173, 7.131], [0.563, 8.378, 10.509], [6.072, 4.478, 10.88], [5.886, 1.642, 0.579], [4.589, 8.911, 7.884], [5.864, 10.324, 9.907], [7.896, 3.591, 1.55], [9.939, 3.862, 8.58], [10.553, 6.613, 8.904], [1.214, 5.465, 1.162], [6.924, 1.814, 5.401], [0.708, 1.97, 8.078], [4.046, 6.572, 6.226]], "Si": [[1.164, 9.971, 10.58], [6.785, 8.92, 10.57], [0.341, 4.05, 1.85], [0.964, 7.216, 9.274], [1.483, 2.175, 1.047], [10.863, 5.192, 3.818], [9.221, 6.896, 10.056], [4.099, 1.589, 8.337], [5.954, 11.072, 0.365], [5.369, 1.064, 5.693], [7.731, 3.261, 6.212], [1.159, 1.386, 9.803], [2.283, 6.663, 6.194], [0.982, 4.791, 6.315], [5.987, 10.136, 3.376], [7.632, 1.494, 3.797], [10.395, 2.478, 5.008], [3.242, 4.579, 4.007], [8.6, 10.689, 1.676], [2.896, 9.422, 8.0], [9.12, 1.44, 10.647], [4.463, 8.44, 1.362], [9.35, 2.733, 1.987], [0.589, 10.38, 1.596], [1.875, 3.338, 7.759], [7.289, 5.235, 4.927], [8.808, 6.0, 3.161], [10.399, 8.138, 0.602], [1.926, 5.713, 10.814], [4.962, 5.994, 4.823], [7.532, 4.974, 0.598], [6.345, 6.655, 1.733], [6.144, 7.829, 3.749], [1.796, 8.962, 2.956], [1.84, 0.815, 3.746], [6.496, 2.596, 2.011], [6.142, 2.76, 10.37], [5.115, 5.876, 10.444], [3.5, 10.056, 5.215], [5.504, 4.286, 8.051], [3.79, 2.219, 4.138], [2.312, 6.176, 2.516], [4.218, 7.194, 7.811], [8.195, 7.406, 4.843], [1.051, 7.154, 4.246], [10.055, 2.265, 7.9], [1.741, 0.989, 6.725], [5.702, 10.244, 8.17], [8.337, 3.961, 9.194], [10.367, 5.328, 7.727]]}}, "run_times": ["melt and quenches on learned NEPs in LAMMPS, and an anneal on PET-MAD-S 1.6, 6 runs (116 to 118 atoms): 4,408 to 4,703 s each on 4 vCPUs (AMD EPYC).", "r²SCAN+rVV10 relaxation in VASP, 6 runs (116 to 118 atoms): 331 to 1,464 s each on 16 vCPUs (AMD EPYC, Intel Xeon).", "r²SCAN response to a field in VASP, 3 runs (116 to 117 atoms): 1,070 to 1,797 s each on 16 vCPUs (AMD EPYC, Intel Xeon).", "r²SCAN response to a field in VASP (again, by damped steps, as the Born charges had missed their sum rule) (116 atoms): 3,234 s on 16 vCPUs (Intel Xeon).", "r²SCAN+rVV10 force constants in VASP, 3 runs (116 to 117 atoms): 461 to 767 s each on 16 vCPUs (AMD EPYC).", "r²SCAN+rVV10 elastic constants in VASP, 6 runs (116 to 118 atoms): 694 to 1,397 s each on 16 vCPUs (AMD EPYC, Intel Xeon).", "HSE06 levels in VASP, 4 runs (116 to 118 atoms): 121 to 399 s each on 16 vCPUs (AMD EPYC).", "r²SCAN optical spectrum in VASP, 4 runs (116 to 118 atoms): 350 to 727 s each on 16 vCPUs (AMD EPYC, Intel Xeon).", "r²SCAN response to a field in VASP, with no result: 65 s on 16 vCPUs (Intel Xeon)."]}